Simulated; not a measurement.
{"formula": "CuGa6Sb7Te8Cl24", "space_group": "P-1", "property": "surface energy and band edges", "of": {"face": "(0 1 -1)", "terminations": ["Cl, with Cl at 1.59 Å, Cl at 1.71 Å, half a plane of Ga2Cl2 at 1.89 Å, Cl at 2.30 Å, Cu at 2.70 Å, Cl at 3.10 Å, Cl at 3.33 Å, Ga2Cl2 at 3.50 Å, Cl at 3.69 Å and Cl at 5.01 Å beneath it as cut", "Cl, with Cl at 1.74 Å, half a plane of Ga2Cl2 at 1.90 Å, Cl at 3.42 Å, TeCl at 3.62 Å and Sb at 3.92 Å beneath it as cut"]}, "method": {"name": "r²SCAN+rVV10 on a slab", "program": "dft"}, "notes": ["The cut isn't flat, but goes round some atoms.", "The cut breaks 2.2 Sb–Cl (3.16 to 3.20 Å) bonds per nm², besides 0.7 Cu–Cl (2.97 Å) and 0.7 Sb–Cl (3.30 Å) contacts, for the two new faces together.", "The slab's two sides differ, so its energy and stress are their means, and any pair of numbers is in the order of the terminations.", "The slab is bare and stoichiometric. A learned potential (PET-OMat) chose its cut.", "The values leave out spin–orbit coupling.", "The remaining notes are on the crystal's structure and ground state.", "r²SCAN+rVV10 puts Cu's and Ag's filled d levels too high, so such a compound's gap is typically 1 to 2 eV too narrow, and can close.", "With spin–orbit coupling a gap in r²SCAN+rVV10 is usually too narrow, so it needn't be nearer the real one than the gap without."], "caution": "Some of these results are doubtful; see the notes after them.", "values": {"mean_surface_energy_J_per_m2": null, "ionisation_energy_eV": null, "electron_affinity_eV": null}, "structure": {"cell": {"a": 11.68, "b": 11.967, "c": 12.315, "alpha": 112.16, "beta": 111.46, "gamma": 100.39}, "sites": [["Cu", "1a", 0, 0, 0], ["Ga", "2i", 0.0235, 0.7119, 0.798], ["Ga", "2i", 0.0807, 0.7833, 0.3932], ["Ga", "2i", 0.3762, 0.1659, 0.2416], ["Sb", "1e", 0.5, 0.5, 0], ["Sb", "2i", 0.2914, 0.1942, 0.6329], ["Sb", "2i", 0.352, 0.7761, 0.0945], ["Sb", "2i", 0.3564, 0.5377, 0.2573], ["Te", "2i", 0.2387, 0.5013, 0.9903], ["Te", "2i", 0.3922, 0.209, 0.8902], ["Te", "2i", 0.3925, 0.4688, 0.7223], ["Te", "2i", 0.4639, 0.8162, 0.3667], ["Cl", "2i", 0.0224, 0.1058, 0.6825], ["Cl", "2i", 0.0301, 0.7047, 0.9746], ["Cl", "2i", 0.0402, 0.325, 0.5562], ["Cl", "2i", 0.0515, 0.9184, 0.8433], ["Cl", "2i", 0.1197, 0.6537, 0.2412], ["Cl", "2i", 0.1593, 0.4199, 0.3799], ["Cl", "2i", 0.2019, 0.6889, 0.7877], ["Cl", "2i", 0.2432, 0.2273, 0.1161], ["Cl", "2i", 0.2748, 0.9104, 0.5696], ["Cl", "2i", 0.2656, 0.0333, 0.2814], ["Cl", "2i", 0.4836, 0.6554, 0.5734], ["Cl", "2i", 0.4754, 0.0737, 0.1365]], "relaxed_in": "r²SCAN+rVV10", "starting_structure": "a calculated one from the Materials Project", "slab": {"atoms": 138, "thickness_A": 30.0, "surface_cell": {"a": 11.68, "b": 12.82, "gamma": 113.0}}}, "ground_state": {"method": "r²SCAN+rVV10", "program": "dft", "energy_above_hull_meV_per_atom": 0, "magnetic_order": "none"}, "notes_on_the_results": {"notes": ["As cut, the slab seems to have an electric field inside, from a polar cut or from charge that passes between its sides, and it wasn't relaxed. Another termination of this face needn't have one. Such a field tilts a slab's levels, and makes its energy depend on its thickness. So its figures are unreliable, and none is given as a value.", "The remaining notes are on the crystal's structure and ground state.", "The ground state's band edges weren't searched for again with spin–orbit coupling, so its gap with that may be too wide."], "on_the_method": {"known_error": "None applies, since it gives no value."}}, "run_times": {"this_property": ["The learned potential PET-OMat, first guess at the structure, which DFT may not use (46 atoms): 14 s on 4 vCPUs (Intel Xeon).", "The learned potential PET-OMat, screening and relaxations of candidate slabs, 5 runs (at most 128 atoms): from 94 s (1 face) to 11 min (12 faces) on 16 vCPUs, summing to 20 min.", "r²SCAN+rVV10 relaxation in a fixed cell, 3 runs (cell with vacuum): from 90 s (92 atoms, 4 k-points, 7 steps) to 3.5 min (138 atoms, 4 k-points, 10 steps) on 16 vCPUs, summing to 8.0 min.", "r²SCAN+rVV10 single point, 22 runs: from 15 s (46 atoms, 12 k-points) to 12 min (138 atoms, 25 k-points, cell with vacuum) on 16 vCPUs, summing to 85 min.", "r²SCAN+rVV10 single point with band energies, 3 runs: from 12 s (46 atoms, 8 k-points, bands at 1 k-point) to 4.8 min (138 atoms, 9 k-points, bands at 14 k-points, cell with vacuum) on 16 vCPUs (AMD EPYC), summing to 5.3 min.", "HSE06 single point with band energies (46 atoms, 8 k-points, bands at 1 k-point): 45 s on 32 vCPUs (AMD EPYC).", "Together these used 32 vCPU-hours.", "These runs were for 7 cuts of its faces together."]}}